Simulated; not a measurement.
{"formula": "CsAg5Cl8", "space_group": "P-1", "property": "orbital make-up of the electronic states", "method": {"name": "r²SCAN+rVV10, with Löwdin's projections of the states", "program": "our DFT code", "known_error": "In our tests on 61 crystals, our DFT code and VASP agreed within 0.05 eV on a centre and 1 point on a share nine times in ten, but another choice of orbitals often changes a share by 10 to 60% of itself, and typically moves a centre by 0.1 eV, or by 0.3 for an early metal's d and 0.7 for a metal's p."}, "notes": ["Our DFT code projects the states on free atoms' orbitals, made orthogonal by Löwdin's method, and our own script averages over energy, so counts and shares are approximate.", "A shell's centre is the mean energy of the middle 80% of its filled states, over all its element's atoms, and its marks are the means around their 10% and 90% points. Its count includes its share of the bonds, so a formally empty shell has one too.", "Energies are from the valence-band top, and states are counted down to −12 eV, or −17 for Cs 5p and Cl 3p. A shell may have gaps between its marks, so its centre is a mean and needn't be a level. Weight in a distant band can pull a mark far out, and the centre too.", "The shares of the highest filled and the lowest empty state are means over any states that are degenerate with them. Those within 0.3 eV can differ, since a flatter band nearby can outweigh that state.", "The rest of the states lies in shells that aren't named, such as most elements' outer s, or in no orbital, as between the atoms. Most metals' empty p shells aren't projected on, so their neighbours' counts and shares take in part of that weight.", "The empty d shell of Cs isn't projected on, so the other atoms' shares take in part of that weight.", "These states are calculated without spin–orbit coupling, which would split Cs 5p.", "The remaining notes are on the crystal's structure and ground state.", "r²SCAN+rVV10 can choose the wrong magnetic order, or give one to a crystal that really has none."], "caution": "The crystal's structure or ground state is in some doubt; see the notes after the results.", "values": {"filled_shells": {"Cs 5p": {"electrons_per_atom": 6.0, "centre_eV": -7.48, "lower_mark_eV": -7.9, "upper_mark_eV": -7.1}, "Ag 4d": {"electrons_per_atom": 9.7, "centre_eV": -2.66, "lower_mark_eV": -4.4, "upper_mark_eV": -0.9}, "Cl 3p": {"electrons_per_atom": 5.6, "centre_eV": -2.87, "lower_mark_eV": -4.7, "upper_mark_eV": -0.7}}, "shares_within_0.3_eV_of_the_valence_band_top_percent": {"Cl 3p": 56, "Ag 4d": 42, "the rest": 2}, "shares_within_0.3_eV_of_the_conduction_band_bottom_percent": {"Cl 3p": 57, "Ag 4d": 41, "the rest": 2}, "shares_of_the_highest_filled_state_percent": {"Cl 3p": 59, "Ag 4d": 40, "the rest": 1}, "shares_of_the_lowest_empty_state_percent": {"Cl 3p": 54, "Ag 4d": 43, "the rest": 3}}, "structure": {"cell": {"a": 4.049, "b": 9.174, "c": 9.679, "alpha": 75.14, "beta": 77.9, "gamma": 85.89}, "sites": [["Cs", "1a", 0, 0, 0], ["Ag", "1e", 0.5, 0.5, 0], ["Ag", "2i", 0.1015, 0.4745, 0.6798], ["Ag", "2i", 0.2094, 0.8375, 0.5892], ["Cl", "2i", 0.1319, 0.673, 0.8451], ["Cl", "2i", 0.2918, 0.3354, 0.4778], ["Cl", "2i", 0.2936, -0.0011, 0.3281], ["Cl", "2i", 0.4542, 0.6803, 0.1587]], "relaxed_in": "r²SCAN+rVV10", "starting_structure": "a calculated one from the Alexandria database"}, "ground_state": {"method": "r²SCAN+rVV10", "program": "our DFT code", "energy_above_hull_meV_per_atom": 39, "magnetic_order": "antiferromagnetic"}, "notes_on_the_results": {"notes": ["The highest energy at which Cs 5p holds most of the states is −7.08 eV, and the next band begins 1.60 eV above that.", "The remaining notes are on the crystal's structure and ground state.", "In r²SCAN+rVV10, a gap as narrow as this crystal's is often half the real one, or less."]}, "run_times": {"this_property": ["Our DFT code, r²SCAN+rVV10 single point with density of states (14 atoms, 128 k-points, 588-point k-mesh for the density of states, spin-polarised): 6.9 min on 16 vCPUs (Intel Xeon)."]}}